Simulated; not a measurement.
{"formula": "Er2Fe17C3", "space_group": "R-3m", "property": "magnetic moments under pressure", "method": {"name": "r²SCAN, from cells of slightly less and more volume with the shape and atoms relaxed, at 0 K", "program": "our DFT code", "known_error": "In our tests of r²SCAN on three strongly magnetic metals, the net moment's fall with pressure was within 12% of the measured one in two of them, but three times too small in YFe₂, and in 29 crystals whose d ln m/d ln V was 1 or more, another meta-GGA found no magnetic order in half, and typically differed by a factor of two in the rest; none of those tests used our PAW files with 4f in the core."}, "notes": ["The remaining notes are on the crystal's structure and ground state.", "Er is calculated as trivalent, with its 4f electrons held in the core, so their moment and levels are left out. Its PAW file is pslibrary's, regenerated with an added f projector that was set by agreement with VASP.", "r²SCAN puts the magnetic metals Cr, Fe and Co too low in energy beside many of their compounds, so one that has been made can seem unstable, most of all where that element is among its competing phases.", "r²SCAN can give a metal moments that are too large, or that the real one lacks, and can choose the wrong order."], "structure": {"cell": {"a": 8.672, "c": 12.529}, "sites": [["Er", "6c", 0, 0, 0.3408], ["Fe", "6c", 0, 0, 0.0965], ["Fe", "9d", 0.5, 0, 0.5], ["Fe", "18f", 0.2833, 0, 0], ["Fe", "18h", 0.1632, 0.8368, 0.1797], ["C", "9e", 0.5, 0, 0]], "relaxed_in": "r²SCAN", "starting_structure": "a calculated one from the Materials Project"}, "values": {"log_moment_slope_with_log_volume": 0.72, "hydrostatic_bulk_modulus_GPa": 155}, "ground_state": {"method": "r²SCAN", "program": "our DFT code", "energy_above_hull_meV_per_atom": 48, "magnetic_order_without_4f_moments": "ferromagnetic"}, "notes_on_the_results": {"notes": ["With 2% less and more volume (steps of 0.02 in ln V), and the shape and atoms relaxed, in the same magnetic order, the pressure changes by +3.22 and −2.98 GPa, which is a bulk modulus of 155 GPa. Each 1% of volume changes a by 0.36% and c by 0.28%.", "The integral of the spin density's size, which is 2.25 μB per atom, changes by −1.47% when squeezed and by +1.39% when stretched, so d ln m/d ln V is 0.72. The net moment changes by −0.559 and +0.493 μB per formula unit."]}, "run_times": {"this_property": ["Our DFT code, r²SCAN relaxation in a fixed cell, 5 runs (22 atoms, 400 k-points, spin-polarised): from 52 s (2 steps) to 1.8 min (4 steps) on 16 vCPUs, summing to 6.8 min."]}}